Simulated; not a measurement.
{"formula": "Zn2CrV3O8", "space_group": "R-3", "property": "lattice thermal conductivity", "of": {"temperature_K": 300}, "method": {"name": "the phonons' Boltzmann equation with three-phonon, four-phonon and isotope scattering but none by spins, and wave-like tunnelling between branches, on forces from r²SCAN+U", "program": "The DFT code, phono3py 4.13 and FourPhonon 1.3, with our own scripts for the force constants", "known_error": "In our test of r²SCAN near 300 K on 44 crystals that are bonded in three dimensions, it lay typically 13% above single crystals' measured values and 50% above polycrystals', and one in ten was off by a factor of 2. None of those was a metal or a magnet, or held hydrogen."}, "notes": ["The conductivity is a mean over directions, for the perfect lattice as it is at 0 K, whether or not that survives to this temperature.", "The force constants were fitted to the forces in 100 randomly displaced supercells, with Born charges found by perturbation theory with PBEsol+U, on the crystal as relaxed in that, with a U of 2.8 eV on Cr and 2.4 eV on V.", "The forces are those of the ferrimagnetic state that was calculated, at 0 K. Heat that the spins carry is left out, and so is their scattering of phonons. That scattering would lower the lattice's part, above all where the spins are disordered. In our test at 300 K, MnF₂, MnO and MnTe, and NiO and Fe₂O₃ with a U, came out at 0.7 to 1.4 times their measured conductivities, but Cr₂O₃ at 3.4 times.", "The strongest bonds set the cubic forces' share, which says little of a loosely held atom.", "The carriers' medians are weighted by the heat that each mode carries, and that of the free path needn't be the product of the other two. These medians follow whichever modes still carry the heat, so more scattering can raise them.", "Branches are counted from the lowest at each wavevector.", "The phonons' mesh has 729 wavevectors, and a listed mode's share of the heat is that of all its equivalent wavevectors together. The modes nearest Γ also stand for the longer waves that the mesh misses, so their shares, and those of the lowest frequencies, depend on the mesh.", "Tunnelling between branches is in the conductivity, and is left out of the shares of the heat and of the medians.", "The grains' walls are taken to scatter every phonon.", "The crystal is taken as perfectly ordered, and any mixing of its elements on one kind of site, as in a solid solution, would usually lower the conductivity, and greatly if their masses differ widely.", "An element's sites are numbered in the order in which the structure lists them.", "The heat capacity and the diffusivity too are the vibrations' alone.", "Wavevectors q are in the reciprocal axes of the conventional cell.", "The remaining notes are on the crystal's structure and ground state.", "In our tests on oxides, the gap in r²SCAN with a U missed measured ones by 0.5 eV on average, and was about as often too wide as too narrow.", "r²SCAN+U can choose the wrong magnetic order, or give one to a crystal that really has none.", "With a U, an order of the d orbitals can distort a crystal far more than it really does."], "structure": {"cell": {"a": 5.936, "c": 14.521}, "sites": [["Zn", "6c", 0, 0, 0.3749], ["Cr", "3a", 0, 0, 0], ["V", "9d", 0.5, 0, 0.5], ["O", "6c", 0, 0, 0.2388], ["O", "18f", 0.0279, 0.5061, 0.7517]], "relaxed_in": "r²SCAN+U (U = 1 eV on Cr and 1 eV on V)", "starting_structure": "a guess, made by putting other elements into another crystal's structure, and relaxing or resizing it with learned potentials"}, "values": {"conductivity_W_per_m_K": 24, "conductivity_by_axis_W_per_m_K": {"a": 24, "b": 24, "c": 25}, "isotopically_pure_conductivity_W_per_m_K": 25, "conductivity_in_100_nm_grains_W_per_m_K": 11, "frequency_below_which_heat_is_carried_in_100_nm_grains_cm-1": {"50%": 106, "90%": 249}, "percent_of_heat_by_the_lowest_three_branches_in_100_nm_grains": 68, "lattice_thermal_diffusivity_mm2_per_s": 8.3, "isochoric_heat_capacity_MJ_per_m3_K": 2.93, "heat_carriers": {"median_free_path_nm": 140, "median_speed_km_per_s": 3.6, "median_lifetime_ps": 35, "percent_of_heat_capacity_that_carries_half_the_heat": 0.72}, "frequency_below_which_heat_is_carried_cm-1": {"50%": 75, "90%": 213}, "percent_of_heat_by_frequency_cm-1": {"0 to 50": 23, "50 to 75": 27, "75 to 100": 18, "100 to 125": 12, "125 to 150": 5, "150 to 175": 1, "175 to 200": 2, "200 to 225": 4, "225 to 250": 3, "over 250": 5}, "percent_of_heat_by_branch": {"1": 26, "2": 33, "3": 25, "4": 1, "5": 0, "6": 0, "7 to 42": 14}, "modes_that_carry_the_most_heat": [{"branch": 3, "at": "q = (1/9, 0, 0)", "equivalent_wavevectors": 6, "frequency_cm-1": 54, "speed_km_per_s": 7.4, "lifetime_ps": 69, "percent_of_heat": 6.2}, {"branch": 2, "at": "q = (1/9, 0, 0)", "equivalent_wavevectors": 6, "frequency_cm-1": 27, "speed_km_per_s": 3.8, "lifetime_ps": 180, "percent_of_heat": 4.3}, {"branch": 1, "at": "q = (1/9, 0, 0)", "equivalent_wavevectors": 6, "frequency_cm-1": 26, "speed_km_per_s": 3.6, "lifetime_ps": 180, "percent_of_heat": 3.9}, {"branch": 3, "at": "q = (1/9, 0, 1/3)", "equivalent_wavevectors": 6, "frequency_cm-1": 78, "speed_km_per_s": 7.1, "lifetime_ps": 44, "percent_of_heat": 3.3}, {"branch": 2, "at": "q = (0, 1/9, 1/3)", "equivalent_wavevectors": 6, "frequency_cm-1": 42, "speed_km_per_s": 3.8, "lifetime_ps": 130, "percent_of_heat": 3.0}, {"branch": 2, "at": "q = (1/9, 0, 1/3)", "equivalent_wavevectors": 6, "frequency_cm-1": 42, "speed_km_per_s": 3.9, "lifetime_ps": 120, "percent_of_heat": 2.8}, {"branch": 3, "at": "q = (0, 0, 1/3)", "equivalent_wavevectors": 2, "frequency_cm-1": 58, "speed_km_per_s": 7.4, "lifetime_ps": 77, "percent_of_heat": 2.8}, {"branch": 3, "at": "q = (0, 1/9, 1/3)", "equivalent_wavevectors": 6, "frequency_cm-1": 75, "speed_km_per_s": 7.0, "lifetime_ps": 36, "percent_of_heat": 2.6}], "heat_capacity_weighted_anharmonic_linewidth_percent_of_frequency": 0.87, "cubic_forces_at_classical_thermal_displacements_percent_of_harmonic": 16, "four_phonon_percent_of_heat_carrying_phonons_scattering": 4, "tunnelling_percent_of_conductivity": 1}, "ground_state": {"method": "r²SCAN+U", "program": "dft", "energy_above_hull_meV_per_atom": 2, "magnetic_order": "ferrimagnetic"}, "notes_on_the_results": {"notes": ["The conductivity would be 4% higher without four-phonon scattering, and unchanged in the relaxation-time approximation.", "Our own correction for the longest sound waves, which phono3py's mesh samples poorly, gives 15% of the conductivity.", "By the fitted force constants, the lowest optical mode at Γ is 167 cm⁻¹, moving the atoms mostly along c, with 51% of its kinetic energy on Zn, 24% on Cr and 16% on O (16% on O2); and the lowest mode of the waves that double the cell, at q = (1/2, 0, 1/2), is 99 cm⁻¹, moving the atoms mostly along c, with 33% of its kinetic energy on V, 29% on Zn, 25% on O (20% on O2) and 13% on Cr. A mode can be low because its atoms are heavy, so these shares needn't show which atom is held most loosely.", "A separate calculation of its harmonic spectrum, by frozen waves, found no imaginary mode at its own wavevectors.", "The remaining notes are on the crystal's structure and ground state.", "The crystal's structure is within 0.1 Å of space group R-3m.", "The crystal's relaxation began in space group R-3m with 14 atoms in the primitive cell, and didn't keep that symmetry."]}, "run_times": {"this_property": ["Drawing of randomly displaced supercells: 2 s on 4 vCPUs (AMD EPYC).", "r²SCAN+U single point, 104 runs (spin-polarised): from 20 s (42 atoms, 12 k-points) to 3.5 min (70 atoms, 12 k-points) on 16 vCPUs (AMD EPYC), summing to 84 min.", "PBEsol+U single point, 4 runs (14 atoms, spin-polarised): from 5 s (50 k-points, light settings) to 13 s (4×4×4 k-mesh) on 4 vCPUs (AMD EPYC), summing to 36 s.", "PBEsol+U search for the lowest filling of the orbitals, 2 runs (14 atoms, 16 k-points, spin-polarised, light settings): 5 to 46 s each on 4 vCPUs (AMD EPYC).", "PBEsol+U relaxation (14 atoms, 4×4×4 k-mesh, spin-polarised, 7 steps): 26 s on 4 vCPUs (AMD EPYC).", "PBEsol+U relaxation (14 atoms, 7×7×7 k-mesh, spin-polarised, 2 steps): 12 s on 16 vCPUs (AMD EPYC).", "PBEsol+U single point with band energies, 3 runs (14 atoms, 7×7×7 k-mesh, spin-polarised): from 8 s (bands at 30 k-points) to 15 s (bands at 83 k-points) on 16 vCPUs (AMD EPYC), summing to 33 s.", "PBEsol+U DFPT permittivity and Born charges with their ground state (14 atoms, 162 k-points, further k-points of its own for the field's response, spin-polarised): 79 s on 16 vCPUs (AMD EPYC).", "phono3py and FourPhonon, phonon Boltzmann transport with three-phonon scattering and randomly sampled four-phonon processes, after a fit of force constants to given forces (14 atoms, 729 three-phonon q-points): 5.7 min on 16 vCPUs (AMD EPYC).", "Together these used 24 vCPU-hours."]}}